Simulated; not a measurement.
{"formula": "NaClO3", "space_group": "P2_13", "property": "the elastic constants, and the bulk, shear and Young's moduli", "method": {"name": "small strains, starting from the crystal as relaxed in r²SCAN+D4", "program": "our DFT code", "run_in": "r²SCAN+D4", "as_run": ["Our DFT code strained the relaxed crystal, in r²SCAN+D4."], "in_general": "The cell is strained slightly along each independent direction, its atoms are relaxed, and the elastic constants are read from the stresses, in the ground state's own method and magnetic order. The moduli are Hill's means for a dense polycrystal at 0 K. They say how a perfect crystal gives at first, and nothing of when it yields or breaks. Our DFT code, VASP or ABINIT gives the forces and stresses, and our own scripts fit the constants to them. Outside our DFT code they also relax the atoms, and they correct VASP's stress for its cutoff."}, "notes": ["Our DFT code strained the relaxed crystal, in r²SCAN+D4."], "values": {"bulk_modulus_in_GPa": 33, "shear_modulus_in_GPa": 16, "Young's_modulus_in_GPa": 42}, "structure": {"cell": {"a": 6.503}, "sites": [["Na", "4a", 0.0694, 0.0694, 0.0694], ["Cl", "4a", 0.4147, 0.4147, 0.4147], ["O", "12b", 0.0007, 0.2003, 0.4059]], "relaxed_in": "r²SCAN+D4", "starting_structure": "a measured one from the Crystallography Open Database"}, "notes_on_the_results": {"notes": ["Elastic constants in GPa (atoms relaxed under strains of about 1%): C₁₁ = 62.3, C₁₂ = 17.6, C₄₄ = 13.3.", "A polycrystal, by Hill's mean: bulk modulus 32.5 GPa, shear modulus 16.4 GPa, Young's modulus 42.1 GPa, Poisson's ratio 0.28.", "A scan of these strained cells with the program dftd4 found no sharp step in D4."]}, "run_times": {"this_calculation": ["Our DFT code, r²SCAN+D4 relaxation in a fixed cell for the elastic constants, 3 runs (20 atoms, 5×5×5 k-mesh): from 6 s (2 steps) to 82 s (8 steps) on 16 vCPUs (AMD EPYC), summing to 2.5 min.", "dftd4, D4 dispersion coefficients under strain (20 atoms): 2 s on 4 vCPUs (AMD EPYC).", "Together these used 40 vCPU-minutes."]}}